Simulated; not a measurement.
{"material": "amorphous Mg₀.₈Zn₀.₂O₀.₇₃N₀.₁₈ on GaN", "family": "amorphous insulators on GaN and silicon carbide", "design": {"channel": "GaN", "host": "Mg", "guest": "Zn", "share": 0.2, "nitrogen": 0.2}, "what": "one periodic stack of amorphous Mg₀.₈Zn₀.₂O₀.₇₃N₀.₁₈ and GaN(0001), with two interfaces", "formula": "Ga120Mg63Zn16H18N136O64", "method": "Quenched from the melt with the learned potential PET-MAD, and partly relaxed in r²SCAN with the channel's inner planes held. The barriers use this stack's line-up, HSE06 edges for the channel, and dielectric-dependent PBE0 edges for the vibrating glass. The channel is two mirrored halves, whose backs are capped with hydrogen and face each other across a gap.", "check_against_measurements": {"summary": "Barriers for holes were compared with 18 photoemission values from three groups, mostly of simple oxides on GaN. A change of insulator within one group's values was 0.63 eV off, against 1.03 eV for predicting no change, but among the metal oxides alone it was hardly better than predicting no change. Barriers for electrons failed the same check (1.6 eV off, no better than no change), and oxynitrides, the interface's own dipole and the other properties are unchecked.", "properties": {"barrier for holes": {"bar": "missed, with an error in a change of 0.63 eV, where 0.5 was allowed and predicting no change gives 1.03", "least_change_taken_as_resolved": "0.65 eV"}}, "failed": {"barrier for electrons": "an error in a change of 1.63 eV, against a bar of 0.50 and 1.60 for predicting no change"}}, "caveats": ["The hybrid's gaps of these glasses can miss those of real films by about 2 eV either way. Silica's is 9.9 eV against a measured 8.9 (Afanas'ev and Stesmans, 2000), and MgO's barriers on GaN are 2.3 eV for holes and 0.1 for electrons, against a measured 1.2 and 2.8 (Supardan and colleagues, 2019)."], "why_null": "On GaN, this method put the conduction edge about 3 eV too low for MgO, and 1.5 eV too high for an oxide of Al and Ti, so it gives no barrier for electrons for insulators like those.", "caution": "Some of these results are doubtful; see the notes after them.", "against_photoemission": "This very pair wasn't compared. In the check's MgO on GaN, the insulator's conduction edge over the channel's valence edge is 2.91 eV below one group's measured value, and the barrier for holes is 1.12 eV above one group's measured value. Nitrogen moves the valence edge, and this design may miss by another amount.", "quench_ps": 13.8, "barriers_ev": {"electrons": null, "holes": 0.521}, "r2scan_gap_at_one_k_point_ev": 1.49, "largest_force_left_ev_angstrom": 0.05, "structure_from_learned_potential": {"lattice_angstrom": [[9.567, 5.524, 0.0], [-9.567, 5.524, 0.0], [0.0, 0.0, 48.941]], "sites_fractional": [["Ga", 0.9994, 0.5028, 0.5716], ["Ga", 0.1656, 0.8362, 0.5733], ["Ga", 0.9971, 0.0005, 0.5722], ["Ga", 0.1698, 0.3352, 0.5708], ["Ga", 0.3293, 0.6686, 0.5762], ["Ga", 0.3402, 0.1712, 0.5749], ["Ga", 0.4999, 0.4998, 0.5743], ["Ga", 0.6658, 0.8325, 0.5732], ["Ga", 0.5014, 0.9954, 0.5751], ["Ga", 0.6688, 0.3365, 0.5729], ["Ga", 0.8313, 0.6672, 0.5736], ["Ga", 0.8365, 0.1702, 0.5719], ["N", 0.1659, 0.6703, 0.56], ["N", 0.3353, 0.0002, 0.5608], ["N", 0.1675, 0.1652, 0.56], ["N", 0.3364, 0.5042, 0.5604], ["N", 0.4988, 0.8303, 0.5604], ["N", 0.5036, 0.3374, 0.5601], ["N", 0.6657, 0.666, 0.5605], ["N", 0.8312, 0.0008, 0.5598], ["N", 0.667, 0.1677, 0.5606], ["N", 0.8325, 0.5026, 0.5597], ["N", 0.9978, 0.8335, 0.5604], ["N", 0.0017, 0.336, 0.5593], ["Ga", 0.1677, 0.6677, 0.5204], ["Ga", 0.334, 0.0002, 0.5209], ["Ga", 0.1674, 0.1662, 0.5203], ["Ga", 0.3348, 0.5019, 0.5206], ["Ga", 0.4993, 0.8328, 0.5208], ["Ga", 0.5001, 0.3339, 0.5204], ["Ga", 0.6662, 0.6662, 0.5205], ["Ga", 0.8327, 0.9997, 0.52], ["Ga", 0.6658, 0.1662, 0.5205], ["Ga", 0.8329, 0.5003, 0.52], ["Ga", 1.0, 0.833, 0.5203], ["Ga", 0.0002, 0.3336, 0.5196], ["N", 0.0, 0.5, 0.5071], ["N", 0.1667, 0.8333, 0.5071], ["N", 0.0, 0.0, 0.5071], ["N", 0.1667, 0.3333, 0.5071], ["N", 0.3333, 0.6667, 0.5071], ["N", 0.3333, 0.1667, 0.5071], ["N", 0.5, 0.5, 0.5071], ["N", 0.6667, 0.8333, 0.5071], ["N", 0.5, 0.0, 0.5071], ["N", 0.6667, 0.3333, 0.5071], ["N", 0.8333, 0.6667, 0.5071], ["N", 0.8333, 0.1667, 0.5071], ["Ga", 0.0, 0.5, 0.4672], ["Ga", 0.1667, 0.8333, 0.4672], ["Ga", 0.0, 0.0, 0.4672], ["Ga", 0.1667, 0.3333, 0.4672], ["Ga", 0.3333, 0.6667, 0.4672], ["Ga", 0.3333, 0.1667, 0.4672], ["Ga", 0.5, 0.5, 0.4672], ["Ga", 0.6667, 0.8333, 0.4672], ["Ga", 0.5, 0.0, 0.4672], ["Ga", 0.6667, 0.3333, 0.4672], ["Ga", 0.8333, 0.6667, 0.4672], ["Ga", 0.8333, 0.1667, 0.4672], ["N", 0.1667, 0.6667, 0.4541], ["N", 0.3333, 1.0, 0.4541], ["N", 0.1667, 0.1667, 0.4541], ["N", 0.3333, 0.5, 0.4541], ["N", 0.5, 0.8333, 0.4541], ["N", 0.5, 0.3333, 0.4541], ["N", 0.6667, 0.6667, 0.4541], ["N", 0.8333, 1.0, 0.4541], ["N", 0.6667, 0.1667, 0.4541], ["N", 0.8333, 0.5, 0.4541], ["N", 0.0, 0.8333, 0.4541], ["N", 1.0, 0.3333, 0.4541], ["Ga", 0.1667, 0.6667, 0.4141], ["Ga", 0.3333, 1.0, 0.4141], ["Ga", 0.1667, 0.1667, 0.4141], ["Ga", 0.3333, 0.5, 0.4141], ["Ga", 0.5, 0.8333, 0.4141], ["Ga", 0.5, 0.3333, 0.4141], ["Ga", 0.6667, 0.6667, 0.4141], ["Ga", 0.8333, 1.0, 0.4141], ["Ga", 0.6667, 0.1667, 0.4141], ["Ga", 0.8333, 0.5, 0.4141], ["Ga", 0.0, 0.8333, 0.4141], ["Ga", 1.0, 0.3333, 0.4141], ["N", 0.0, 0.5, 0.401], ["N", 0.1667, 0.8333, 0.401], ["N", 0.0, 0.0, 0.401], ["N", 0.1667, 0.3333, 0.401], ["N", 0.3333, 0.6667, 0.401], ["N", 0.3333, 0.1667, 0.401], ["N", 0.5, 0.5, 0.401], ["N", 0.6667, 0.8333, 0.401], ["N", 0.5, 0.0, 0.401], ["N", 0.6667, 0.3333, 0.401], ["N", 0.8333, 0.6667, 0.401], ["N", 0.8333, 0.1667, 0.401], ["Ga", 0.0, 0.5, 0.361], ["Ga", 0.1667, 0.8333, 0.361], ["Ga", 0.0, 0.0, 0.361], ["Ga", 0.1667, 0.3333, 0.361], ["Ga", 0.3333, 0.6667, 0.361], ["Ga", 0.3333, 0.1667, 0.361], ["Ga", 0.5, 0.5, 0.361], ["Ga", 0.6667, 0.8333, 0.361], ["Ga", 0.5, 0.0, 0.361], ["Ga", 0.6667, 0.3333, 0.361], ["Ga", 0.8333, 0.6667, 0.361], ["Ga", 0.8333, 0.1667, 0.361], ["N", 0.1667, 0.6667, 0.3479], ["N", 0.3333, 1.0, 0.3479], ["N", 0.1667, 0.1667, 0.3479], ["N", 0.3333, 0.5, 0.3479], ["N", 0.5, 0.8333, 0.3479], ["N", 0.5, 0.3333, 0.3479], ["N", 0.6667, 0.6667, 0.3479], ["N", 0.8333, 1.0, 0.3479], ["N", 0.6667, 0.1667, 0.3479], ["N", 0.8333, 0.5, 0.3479], ["N", 0.0, 0.8333, 0.3479], ["N", 1.0, 0.3333, 0.3479], ["H", 0.3333, 1.0, 0.3271], ["H", 0.1667, 0.1667, 0.3271], ["H", 0.3333, 0.5, 0.3271], ["H", 0.5, 0.8333, 0.3271], ["H", 0.6667, 0.6667, 0.3271], ["H", 0.6667, 0.1667, 0.3271], ["H", 0.8333, 0.5, 0.3271], ["H", 0.0, 0.8333, 0.3271], ["H", 1.0, 0.3333, 0.3271], ["Ga", 0.9962, 0.4961, 0.0007], ["Ga", 0.1636, 0.8321, 0.997], ["Ga", 0.0016, 0.0056, 0.9998], ["Ga", 0.1636, 0.3314, 0.0005], ["Ga", 0.3289, 0.6648, 0.9999], ["Ga", 0.3352, 0.1694, 0.9993], ["Ga", 0.5012, 0.5031, 0.0007], ["Ga", 0.6653, 0.8362, 0.9977], ["Ga", 0.4948, 0.9965, 0.9984], ["Ga", 0.6655, 0.3284, 0.0012], ["Ga", 0.8331, 0.6689, 0.0018], ["Ga", 0.8313, 0.1612, 0.0054], ["N", 0.1623, 0.6648, 0.0127], ["N", 0.3313, 0.0004, 0.0119], ["N", 0.1697, 0.1688, 0.0131], ["N", 0.3317, 0.4991, 0.0128], ["N", 0.4952, 0.8324, 0.0125], ["N", 0.5009, 0.3348, 0.0128], ["N", 0.6654, 0.6685, 0.0134], ["N", 0.833, 0.9939, 0.0148], ["N", 0.6595, 0.1609, 0.0139], ["N", 0.8307, 0.4981, 0.0133], ["N", 0.001, 0.8367, 0.0128], ["N", 0.0004, 0.3341, 0.0145], ["Ga", 0.1665, 0.6672, 0.0526], ["Ga", 0.3331, 0.9996, 0.0521], ["Ga", 0.167, 0.1666, 0.053], ["Ga", 0.3332, 0.5003, 0.0529], ["Ga", 0.5, 0.8337, 0.0524], ["Ga", 0.4998, 0.3334, 0.053], ["Ga", 0.6665, 0.6677, 0.053], ["Ga", 0.8332, 0.9973, 0.0537], ["Ga", 0.6643, 0.1652, 0.0536], ["Ga", 0.8333, 0.4999, 0.0533], ["Ga", 0.0012, 0.8345, 0.0526], ["Ga", 0.0011, 0.3345, 0.0539], ["N", 0.0, 0.5, 0.0661], ["N", 0.1667, 0.8333, 0.0661], ["N", 0.0, 0.0, 0.0661], ["N", 0.1667, 0.3333, 0.0661], ["N", 0.3333, 0.6667, 0.0661], ["N", 0.3333, 0.1667, 0.0661], ["N", 0.5, 0.5, 0.0661], ["N", 0.6667, 0.8333, 0.0661], ["N", 0.5, 0.0, 0.0661], ["N", 0.6667, 0.3333, 0.0661], ["N", 0.8333, 0.6667, 0.0661], ["N", 0.8333, 0.1667, 0.0661], ["Ga", 0.0, 0.5, 0.1061], ["Ga", 0.1667, 0.8333, 0.1061], ["Ga", 0.0, 0.0, 0.1061], ["Ga", 0.1667, 0.3333, 0.1061], ["Ga", 0.3333, 0.6667, 0.1061], ["Ga", 0.3333, 0.1667, 0.1061], ["Ga", 0.5, 0.5, 0.1061], ["Ga", 0.6667, 0.8333, 0.1061], ["Ga", 0.5, 0.0, 0.1061], ["Ga", 0.6667, 0.3333, 0.1061], ["Ga", 0.8333, 0.6667, 0.1061], ["Ga", 0.8333, 0.1667, 0.1061], ["N", 0.1667, 0.6667, 0.1192], ["N", 0.3333, 1.0, 0.1192], ["N", 0.1667, 0.1667, 0.1192], ["N", 0.3333, 0.5, 0.1192], ["N", 0.5, 0.8333, 0.1192], ["N", 0.5, 0.3333, 0.1192], ["N", 0.6667, 0.6667, 0.1192], ["N", 0.8333, 1.0, 0.1192], ["N", 0.6667, 0.1667, 0.1192], ["N", 0.8333, 0.5, 0.1192], ["N", 0.0, 0.8333, 0.1192], ["N", 1.0, 0.3333, 0.1192], ["Ga", 0.1667, 0.6667, 0.1592], ["Ga", 0.3333, 1.0, 0.1592], ["Ga", 0.1667, 0.1667, 0.1592], ["Ga", 0.3333, 0.5, 0.1592], ["Ga", 0.5, 0.8333, 0.1592], ["Ga", 0.5, 0.3333, 0.1592], ["Ga", 0.6667, 0.6667, 0.1592], ["Ga", 0.8333, 1.0, 0.1592], ["Ga", 0.6667, 0.1667, 0.1592], ["Ga", 0.8333, 0.5, 0.1592], ["Ga", 0.0, 0.8333, 0.1592], ["Ga", 1.0, 0.3333, 0.1592], ["N", 0.0, 0.5, 0.1723], ["N", 0.1667, 0.8333, 0.1723], ["N", 0.0, 0.0, 0.1723], ["N", 0.1667, 0.3333, 0.1723], ["N", 0.3333, 0.6667, 0.1723], ["N", 0.3333, 0.1667, 0.1723], ["N", 0.5, 0.5, 0.1723], ["N", 0.6667, 0.8333, 0.1723], ["N", 0.5, 0.0, 0.1723], ["N", 0.6667, 0.3333, 0.1723], ["N", 0.8333, 0.6667, 0.1723], ["N", 0.8333, 0.1667, 0.1723], ["Ga", 0.0, 0.5, 0.2123], ["Ga", 0.1667, 0.8333, 0.2123], ["Ga", 0.0, 0.0, 0.2123], ["Ga", 0.1667, 0.3333, 0.2123], ["Ga", 0.3333, 0.6667, 0.2123], ["Ga", 0.3333, 0.1667, 0.2123], ["Ga", 0.5, 0.5, 0.2123], ["Ga", 0.6667, 0.8333, 0.2123], ["Ga", 0.5, 0.0, 0.2123], ["Ga", 0.6667, 0.3333, 0.2123], ["Ga", 0.8333, 0.6667, 0.2123], ["Ga", 0.8333, 0.1667, 0.2123], ["N", 0.1667, 0.6667, 0.2253], ["N", 0.3333, 1.0, 0.2253], ["N", 0.1667, 0.1667, 0.2253], ["N", 0.3333, 0.5, 0.2253], ["N", 0.5, 0.8333, 0.2253], ["N", 0.5, 0.3333, 0.2253], ["N", 0.6667, 0.6667, 0.2253], ["N", 0.8333, 1.0, 0.2253], ["N", 0.6667, 0.1667, 0.2253], ["N", 0.8333, 0.5, 0.2253], ["N", 0.0, 0.8333, 0.2253], ["N", 1.0, 0.3333, 0.2253], ["H", 0.3333, 1.0, 0.2462], ["H", 0.1667, 0.1667, 0.2462], ["H", 0.3333, 0.5, 0.2462], ["H", 0.5, 0.8333, 0.2462], ["H", 0.6667, 0.6667, 0.2462], ["H", 0.6667, 0.1667, 0.2462], ["H", 0.8333, 0.5, 0.2462], ["H", 0.0, 0.8333, 0.2462], ["H", 1.0, 0.3333, 0.2462], ["Mg", 0.6094, 0.1041, 0.6816], ["O", 0.1874, 0.504, 0.798], ["O", 0.8707, 0.8378, 0.664], ["Mg", 0.0789, 0.5452, 0.6833], ["Mg", 0.8265, 0.4434, 0.8301], ["Mg", 0.8342, 0.7993, 0.7363], ["O", 0.8568, 0.4688, 0.759], ["Mg", 0.8201, 0.4977, 0.9482], ["O", 0.6954, 0.8496, 0.723], ["O", 0.9864, 0.0006, 0.6106], ["O", 0.2039, 0.0051, 0.7015], ["Mg", 0.3295, 0.9225, 0.8361], ["O", 0.1697, 0.3326, 0.6087], ["Mg", 0.8566, 0.6606, 0.6779], ["Zn", 0.4975, 0.1648, 0.8023], ["O", 0.5663, 0.6915, 0.8111], ["Zn", 0.6239, 0.1243, 0.8561], ["O", 0.9837, 0.127, 0.6985], ["Mg", 0.0138, 0.9661, 0.8914], ["Mg", 0.591, 0.8913, 0.8185], ["O", 0.1813, 0.941, 0.8157], ["N", 0.1555, 0.466, 0.8609], ["O", 0.862, 0.6582, 0.7173], ["Mg", 0.161, 0.2841, 0.6802], ["Mg", 0.3237, 0.1575, 0.6755], ["O", 0.8281, 0.6679, 0.6121], ["O", 0.0959, 0.6126, 0.9078], ["Mg", 0.1888, 0.3099, 0.8769], ["N", 0.2134, 0.0191, 0.9071], ["O", 0.5075, 0.1928, 0.6654], ["Mg", 0.1675, 0.1639, 0.6204], ["Mg", 0.309, 0.9157, 0.7144], ["O", 0.0015, 0.1199, 0.8734], ["Mg", 0.9853, 0.8385, 0.6279], ["Zn", 0.5858, 0.825, 0.8807], ["O", 0.3947, 0.5724, 0.7153], ["N", 0.6872, 0.9877, 0.8577], ["O", 0.8346, 0.1691, 0.9209], ["Mg", 0.6621, 0.6633, 0.6315], ["N", 0.6591, 0.8378, 0.96], ["O", 0.3796, 0.8062, 0.8124], ["Zn", 0.9944, 0.0545, 0.7872], ["Mg", 0.6825, 0.6693, 0.8388], ["Mg", 0.2399, 0.1425, 0.8208], ["N", 0.3152, 0.6646, 0.6145], ["O", 0.3625, 0.3419, 0.6891], ["O", 0.1564, 0.842, 0.6128], ["O", 0.861, 0.8309, 0.8266], ["Mg", 0.326, 0.4992, 0.6248], ["Mg", 0.5066, 0.1545, 0.7447], ["Mg", 0.5532, 0.5041, 0.7922], ["Mg", 0.0183, 0.3521, 0.624], ["Zn", 0.032, 0.9903, 0.6831], ["O", 0.8282, 0.1596, 0.7476], ["Mg", 0.1219, 0.8759, 0.7771], ["Mg", 0.7897, 0.6894, 0.8942], ["O", 0.2947, 0.3745, 0.9142], ["N", 0.3483, 0.1789, 0.6127], ["Mg", 0.4771, 0.4727, 0.893], ["O", 0.4085, 0.4992, 0.7679], ["O", 0.3152, 0.6515, 0.9614], ["Zn", 0.7646, 0.8078, 0.791], ["O", 0.3522, 0.1866, 0.9603], ["O", 0.8897, 0.3351, 0.808], ["O", 0.3035, 0.0003, 0.7537], ["Mg", 0.017, 0.5264, 0.7863], ["Mg", 0.6359, 0.9804, 0.7411], ["O", 0.618, 0.6574, 0.8758], ["Mg", 0.822, 0.007, 0.6275], ["N", 0.9944, 0.9466, 0.7578], ["O", 0.0184, 0.0279, 0.9613], ["O", 0.6705, 0.3174, 0.9624], ["O", 0.5161, 0.0252, 0.7165], ["Mg", 0.1418, 0.6659, 0.6268], ["Zn", 0.9966, 0.4559, 0.8791], ["O", 0.7782, 0.9913, 0.7993], ["Mg", 0.3877, 0.6458, 0.7909], ["O", 0.6742, 0.4953, 0.826], ["O", 0.253, 0.7791, 0.8634], ["Mg", 0.3752, 0.391, 0.7303], ["Mg", 0.6779, 0.6783, 0.9473], ["Mg", 0.1854, 0.0685, 0.7379], ["O", 0.0087, 0.6158, 0.8222], ["Mg", 0.4828, 0.8168, 0.9449], ["O", 0.1434, 0.7175, 0.7641], ["Mg", 0.9996, 0.626, 0.7362], ["O", 0.8325, 0.1529, 0.9692], ["O", 0.6947, 0.6546, 0.7636], ["Mg", 0.5064, 0.3364, 0.84], ["Zn", 0.7171, 0.5044, 0.7447], ["Zn", 0.0049, 0.7814, 0.8345], ["O", 0.848, 0.1809, 0.6108], ["O", 0.5004, 0.4983, 0.6135], ["O", 0.6849, 0.3445, 0.612], ["Mg", 0.891, 0.0248, 0.8368], ["O", 0.9809, 0.4795, 0.9617], ["Zn", 0.4006, 0.7085, 0.6846], ["Mg", 0.3271, 0.4914, 0.9467], ["Mg", 0.3425, 0.0046, 0.6217], ["N", 0.5379, 0.7063, 0.6623], ["N", 0.0743, 0.3855, 0.6632], ["O", 0.9951, 0.633, 0.6578], ["Zn", 0.3397, 0.1257, 0.8789], ["Mg", 0.3754, 0.8865, 0.7748], ["O", 0.676, 0.8306, 0.6114], ["O", 0.4387, 0.7711, 0.7567], ["Zn", 0.7185, 0.3928, 0.8923], ["Mg", 0.2683, 0.6408, 0.8869], ["Mg", 0.1451, 0.6508, 0.9468], ["Mg", 0.9925, 0.8466, 0.9482], ["O", 0.9687, 0.7801, 0.8746], ["Mg", 0.8417, 0.5124, 0.6294], ["O", 0.1571, 0.3298, 0.9622], ["Mg", 0.2275, 0.3444, 0.7815], ["O", 0.5023, 0.5074, 0.9621], ["O", 0.8619, 0.8493, 0.9192], ["Zn", 0.5243, 0.3541, 0.9457], ["O", 0.4429, 0.7358, 0.9076], ["O", 0.5494, 0.346, 0.73], ["N", 0.7985, 0.3255, 0.8689], ["N", 0.4601, 0.1308, 0.8461], ["O", 0.156, 0.1311, 0.6581], ["O", 0.9895, 0.4994, 0.6092], ["N", 0.5092, 0.9896, 0.6141], ["O", 0.1905, 0.2465, 0.745], ["Mg", 0.9811, 0.1324, 0.737], ["Mg", 0.5395, 0.679, 0.7428], ["Mg", 0.8352, 0.9987, 0.9446], ["Mg", 0.2587, 0.6254, 0.7338], ["O", 0.0581, 0.4954, 0.723], ["Mg", 0.977, 0.3056, 0.9489], ["O", 0.6738, 0.5074, 0.6623], ["Mg", 0.8679, 0.3386, 0.7317], ["O", 0.3674, 0.317, 0.8655], ["Mg", 0.8927, 0.2215, 0.679], ["Mg", 0.8424, 0.1495, 0.8827], ["Mg", 0.683, 0.1508, 0.9486], ["Mg", 0.1975, 0.6378, 0.8325], ["Mg", 0.0624, 0.3516, 0.8244], ["O", 0.4919, 0.999, 0.9582], ["Zn", 0.7714, 0.1713, 0.7866], ["Mg", 0.7171, 0.8709, 0.6823], ["O", 0.834, 0.6656, 0.9637], ["Zn", 0.6652, 0.1636, 0.6204], ["N", 0.1582, 0.8285, 0.9589], ["Mg", 0.5203, 0.3343, 0.6303], ["N", 0.0911, 0.1917, 0.8129], ["O", 0.7676, 0.2883, 0.6959], ["N", 0.5688, 0.084, 0.7789], ["O", 0.7348, 0.0408, 0.6635], ["Mg", 0.5029, 0.8137, 0.6275], ["Mg", 0.3162, 0.0032, 0.9434], ["O", 0.4169, 0.2891, 0.803], ["Mg", 0.1395, 0.8009, 0.8913], ["Zn", 0.4838, 0.5289, 0.6788], ["Mg", 0.6274, 0.3539, 0.6901], ["Mg", 0.1963, 0.1905, 0.9404], ["N", 0.6642, 0.4863, 0.9159], ["O", 0.259, 0.7323, 0.6991]]}, "structure_after_r2scan": {"lattice_angstrom": [[9.567, 5.524, 0.0], [-9.567, 5.524, 0.0], [0.0, 0.0, 48.941]], "sites_fractional": [["Ga", 0.0, 0.5017, 0.5714], ["Ga", 0.1656, 0.8347, 0.5731], ["Ga", 0.9979, 0.0002, 0.5723], ["Ga", 0.1706, 0.3342, 0.5706], ["Ga", 0.3302, 0.667, 0.5763], ["Ga", 0.3414, 0.17, 0.5746], ["Ga", 0.4993, 0.4986, 0.5745], ["Ga", 0.6666, 0.8317, 0.5731], ["Ga", 0.5025, 0.9939, 0.575], ["Ga", 0.6694, 0.3361, 0.5727], ["Ga", 0.8319, 0.6664, 0.5736], ["Ga", 0.8367, 0.1698, 0.5719], ["N", 0.1665, 0.6693, 0.5601], ["N", 0.3358, 0.9984, 0.5608], ["N", 0.1682, 0.1643, 0.5599], ["N", 0.3369, 0.5032, 0.5603], ["N", 0.4998, 0.8292, 0.5603], ["N", 0.5046, 0.3373, 0.56], ["N", 0.6661, 0.6649, 0.5606], ["N", 0.8321, 0.0006, 0.5599], ["N", 0.6675, 0.1673, 0.5606], ["N", 0.8334, 0.5023, 0.5597], ["N", 0.9982, 0.833, 0.5605], ["N", 0.0023, 0.3353, 0.5593], ["Ga", 0.1678, 0.6677, 0.5204], ["Ga", 0.3341, 0.9999, 0.5209], ["Ga", 0.1674, 0.166, 0.5202], ["Ga", 0.335, 0.5019, 0.5206], ["Ga", 0.4994, 0.8326, 0.5208], ["Ga", 0.5003, 0.3341, 0.5204], ["Ga", 0.6661, 0.666, 0.5206], ["Ga", 0.8328, 0.9998, 0.52], ["Ga", 0.6658, 0.1662, 0.5205], ["Ga", 0.833, 0.5004, 0.52], ["Ga", 1.0, 0.833, 0.5203], ["Ga", 0.0003, 0.3336, 0.5196], ["N", 0.0, 0.5, 0.5071], ["N", 0.1667, 0.8333, 0.5071], ["N", 0.0, 0.0, 0.5071], ["N", 0.1667, 0.3333, 0.5071], ["N", 0.3333, 0.6667, 0.5071], ["N", 0.3333, 0.1667, 0.5071], ["N", 0.5, 0.5, 0.5071], ["N", 0.6667, 0.8333, 0.5071], ["N", 0.5, 0.0, 0.5071], ["N", 0.6667, 0.3333, 0.5071], ["N", 0.8333, 0.6667, 0.5071], ["N", 0.8333, 0.1667, 0.5071], ["Ga", 0.0, 0.5, 0.4672], ["Ga", 0.1667, 0.8333, 0.4672], ["Ga", 0.0, 0.0, 0.4672], ["Ga", 0.1667, 0.3333, 0.4672], ["Ga", 0.3333, 0.6667, 0.4672], ["Ga", 0.3333, 0.1667, 0.4672], ["Ga", 0.5, 0.5, 0.4672], ["Ga", 0.6667, 0.8333, 0.4672], ["Ga", 0.5, 0.0, 0.4672], ["Ga", 0.6667, 0.3333, 0.4672], ["Ga", 0.8333, 0.6667, 0.4672], ["Ga", 0.8333, 0.1667, 0.4672], ["N", 0.1667, 0.6667, 0.4541], ["N", 0.3333, 1.0, 0.4541], ["N", 0.1667, 0.1667, 0.4541], ["N", 0.3333, 0.5, 0.4541], ["N", 0.5, 0.8333, 0.4541], ["N", 0.5, 0.3333, 0.4541], ["N", 0.6667, 0.6667, 0.4541], ["N", 0.8333, 1.0, 0.4541], ["N", 0.6667, 0.1667, 0.4541], ["N", 0.8333, 0.5, 0.4541], ["N", 0.0, 0.8333, 0.4541], ["N", 1.0, 0.3333, 0.4541], ["Ga", 0.1667, 0.6667, 0.4141], ["Ga", 0.3333, 1.0, 0.4141], ["Ga", 0.1667, 0.1667, 0.4141], ["Ga", 0.3333, 0.5, 0.4141], ["Ga", 0.5, 0.8333, 0.4141], ["Ga", 0.5, 0.3333, 0.4141], ["Ga", 0.6667, 0.6667, 0.4141], ["Ga", 0.8333, 1.0, 0.4141], ["Ga", 0.6667, 0.1667, 0.4141], ["Ga", 0.8333, 0.5, 0.4141], ["Ga", 0.0, 0.8333, 0.4141], ["Ga", 1.0, 0.3333, 0.4141], ["N", 0.0, 0.5, 0.401], ["N", 0.1667, 0.8333, 0.401], ["N", 0.0, 0.0, 0.401], ["N", 0.1667, 0.3333, 0.401], ["N", 0.3333, 0.6667, 0.401], ["N", 0.3333, 0.1667, 0.401], ["N", 0.5, 0.5, 0.401], ["N", 0.6667, 0.8333, 0.401], ["N", 0.5, 0.0, 0.401], ["N", 0.6667, 0.3333, 0.401], ["N", 0.8333, 0.6667, 0.401], ["N", 0.8333, 0.1667, 0.401], ["Ga", 0.0, 0.5, 0.361], ["Ga", 0.1667, 0.8333, 0.361], ["Ga", 0.0, 0.0, 0.361], ["Ga", 0.1667, 0.3333, 0.361], ["Ga", 0.3333, 0.6667, 0.361], ["Ga", 0.3333, 0.1667, 0.361], ["Ga", 0.5, 0.5, 0.361], ["Ga", 0.6667, 0.8333, 0.361], ["Ga", 0.5, 0.0, 0.361], ["Ga", 0.6667, 0.3333, 0.361], ["Ga", 0.8333, 0.6667, 0.361], ["Ga", 0.8333, 0.1667, 0.361], ["N", 0.1667, 0.6667, 0.3479], ["N", 0.3333, 1.0, 0.3479], ["N", 0.1667, 0.1667, 0.3479], ["N", 0.3333, 0.5, 0.3479], ["N", 0.5, 0.8333, 0.3479], ["N", 0.5, 0.3333, 0.3479], ["N", 0.6667, 0.6667, 0.3479], ["N", 0.8333, 1.0, 0.3479], ["N", 0.6667, 0.1667, 0.3479], ["N", 0.8333, 0.5, 0.3479], ["N", 0.0, 0.8333, 0.3479], ["N", 1.0, 0.3333, 0.3479], ["H", 0.3333, 1.0, 0.3271], ["H", 0.1667, 0.1667, 0.3271], ["H", 0.3333, 0.5, 0.3271], ["H", 0.5, 0.8333, 0.3271], ["H", 0.6667, 0.6667, 0.3271], ["H", 0.6667, 0.1667, 0.3271], ["H", 0.8333, 0.5, 0.3271], ["H", 0.0, 0.8333, 0.3271], ["H", 1.0, 0.3333, 0.3271], ["Ga", 0.9969, 0.4958, 0.0008], ["Ga", 0.1649, 0.8318, 0.9969], ["Ga", 0.0031, 0.0061, 0.9997], ["Ga", 0.165, 0.3322, 0.0005], ["Ga", 0.3301, 0.6644, 0.0], ["Ga", 0.3366, 0.1692, 0.9993], ["Ga", 0.5023, 0.503, 0.0005], ["Ga", 0.6668, 0.8364, 0.9977], ["Ga", 0.4958, 0.996, 0.9982], ["Ga", 0.6663, 0.3278, 0.0012], ["Ga", 0.8337, 0.6682, 0.002], ["Ga", 0.8325, 0.1614, 0.0054], ["N", 0.1635, 0.6645, 0.0127], ["N", 0.3328, 0.0004, 0.0118], ["N", 0.1711, 0.1693, 0.0129], ["N", 0.3333, 0.4992, 0.0128], ["N", 0.4964, 0.8324, 0.0124], ["N", 0.502, 0.3348, 0.0127], ["N", 0.6663, 0.6683, 0.0133], ["N", 0.8347, 0.9945, 0.0147], ["N", 0.6605, 0.1603, 0.0139], ["N", 0.8315, 0.4977, 0.0133], ["N", 0.0018, 0.8368, 0.0127], ["N", 0.0016, 0.3342, 0.0145], ["Ga", 0.1665, 0.6672, 0.0526], ["Ga", 0.3333, 0.9996, 0.0521], ["Ga", 0.1672, 0.1667, 0.0529], ["Ga", 0.3334, 0.5002, 0.0529], ["Ga", 0.5, 0.8338, 0.0524], ["Ga", 0.4999, 0.3335, 0.0529], ["Ga", 0.6665, 0.6677, 0.0529], ["Ga", 0.8334, 0.9973, 0.0537], ["Ga", 0.6643, 0.165, 0.0536], ["Ga", 0.8333, 0.4998, 0.0533], ["Ga", 0.0012, 0.8346, 0.0526], ["Ga", 0.0013, 0.3346, 0.0539], ["N", 0.0, 0.5, 0.0661], ["N", 0.1667, 0.8333, 0.0661], ["N", 0.0, 0.0, 0.0661], ["N", 0.1667, 0.3333, 0.0661], ["N", 0.3333, 0.6667, 0.0661], ["N", 0.3333, 0.1667, 0.0661], ["N", 0.5, 0.5, 0.0661], ["N", 0.6667, 0.8333, 0.0661], ["N", 0.5, 0.0, 0.0661], ["N", 0.6667, 0.3333, 0.0661], ["N", 0.8333, 0.6667, 0.0661], ["N", 0.8333, 0.1667, 0.0661], ["Ga", 0.0, 0.5, 0.1061], ["Ga", 0.1667, 0.8333, 0.1061], ["Ga", 0.0, 0.0, 0.1061], ["Ga", 0.1667, 0.3333, 0.1061], ["Ga", 0.3333, 0.6667, 0.1061], ["Ga", 0.3333, 0.1667, 0.1061], ["Ga", 0.5, 0.5, 0.1061], ["Ga", 0.6667, 0.8333, 0.1061], ["Ga", 0.5, 0.0, 0.1061], ["Ga", 0.6667, 0.3333, 0.1061], ["Ga", 0.8333, 0.6667, 0.1061], ["Ga", 0.8333, 0.1667, 0.1061], ["N", 0.1667, 0.6667, 0.1192], ["N", 0.3333, 1.0, 0.1192], ["N", 0.1667, 0.1667, 0.1192], ["N", 0.3333, 0.5, 0.1192], ["N", 0.5, 0.8333, 0.1192], ["N", 0.5, 0.3333, 0.1192], ["N", 0.6667, 0.6667, 0.1192], ["N", 0.8333, 1.0, 0.1192], ["N", 0.6667, 0.1667, 0.1192], ["N", 0.8333, 0.5, 0.1192], ["N", 0.0, 0.8333, 0.1192], ["N", 1.0, 0.3333, 0.1192], ["Ga", 0.1667, 0.6667, 0.1592], ["Ga", 0.3333, 1.0, 0.1592], ["Ga", 0.1667, 0.1667, 0.1592], ["Ga", 0.3333, 0.5, 0.1592], ["Ga", 0.5, 0.8333, 0.1592], ["Ga", 0.5, 0.3333, 0.1592], ["Ga", 0.6667, 0.6667, 0.1592], ["Ga", 0.8333, 1.0, 0.1592], ["Ga", 0.6667, 0.1667, 0.1592], ["Ga", 0.8333, 0.5, 0.1592], ["Ga", 0.0, 0.8333, 0.1592], ["Ga", 1.0, 0.3333, 0.1592], ["N", 0.0, 0.5, 0.1723], ["N", 0.1667, 0.8333, 0.1723], ["N", 0.0, 0.0, 0.1723], ["N", 0.1667, 0.3333, 0.1723], ["N", 0.3333, 0.6667, 0.1723], ["N", 0.3333, 0.1667, 0.1723], ["N", 0.5, 0.5, 0.1723], ["N", 0.6667, 0.8333, 0.1723], ["N", 0.5, 0.0, 0.1723], ["N", 0.6667, 0.3333, 0.1723], ["N", 0.8333, 0.6667, 0.1723], ["N", 0.8333, 0.1667, 0.1723], ["Ga", 0.0, 0.5, 0.2123], ["Ga", 0.1667, 0.8333, 0.2123], ["Ga", 0.0, 0.0, 0.2123], ["Ga", 0.1667, 0.3333, 0.2123], ["Ga", 0.3333, 0.6667, 0.2123], ["Ga", 0.3333, 0.1667, 0.2123], ["Ga", 0.5, 0.5, 0.2123], ["Ga", 0.6667, 0.8333, 0.2123], ["Ga", 0.5, 0.0, 0.2123], ["Ga", 0.6667, 0.3333, 0.2123], ["Ga", 0.8333, 0.6667, 0.2123], ["Ga", 0.8333, 0.1667, 0.2123], ["N", 0.1667, 0.6667, 0.2253], ["N", 0.3333, 1.0, 0.2253], ["N", 0.1667, 0.1667, 0.2253], ["N", 0.3333, 0.5, 0.2253], ["N", 0.5, 0.8333, 0.2253], ["N", 0.5, 0.3333, 0.2253], ["N", 0.6667, 0.6667, 0.2253], ["N", 0.8333, 1.0, 0.2253], ["N", 0.6667, 0.1667, 0.2253], ["N", 0.8333, 0.5, 0.2253], ["N", 0.0, 0.8333, 0.2253], ["N", 1.0, 0.3333, 0.2253], ["H", 0.3333, 1.0, 0.2462], ["H", 0.1667, 0.1667, 0.2462], ["H", 0.3333, 0.5, 0.2462], ["H", 0.5, 0.8333, 0.2462], ["H", 0.6667, 0.6667, 0.2462], ["H", 0.6667, 0.1667, 0.2462], ["H", 0.8333, 0.5, 0.2462], ["H", 0.0, 0.8333, 0.2462], ["H", 1.0, 0.3333, 0.2462], ["Mg", 0.6205, 0.1001, 0.6817], ["O", 0.1982, 0.4962, 0.799], ["O", 0.8815, 0.8352, 0.6649], ["Mg", 0.0883, 0.5409, 0.6832], ["Mg", 0.833, 0.4337, 0.8299], ["Mg", 0.8422, 0.7916, 0.7362], ["O", 0.8662, 0.4609, 0.7593], ["Mg", 0.8192, 0.495, 0.9484], ["O", 0.704, 0.842, 0.7228], ["O", 0.9879, 0.0007, 0.6107], ["O", 0.2142, 0.999, 0.7014], ["Mg", 0.3399, 0.9125, 0.8365], ["O", 0.1704, 0.3296, 0.6083], ["Mg", 0.8646, 0.6571, 0.6783], ["Zn", 0.5052, 0.1574, 0.8027], ["O", 0.5766, 0.6832, 0.811], ["Zn", 0.6313, 0.1185, 0.8563], ["O", 0.0013, 0.1309, 0.6992], ["Mg", 0.0229, 0.9592, 0.8917], ["Mg", 0.6005, 0.8797, 0.8194], ["O", 0.191, 0.9273, 0.8156], ["N", 0.1611, 0.4556, 0.8611], ["O", 0.8699, 0.6496, 0.7175], ["Mg", 0.1758, 0.2839, 0.6803], ["Mg", 0.3341, 0.1525, 0.6759], ["O", 0.8303, 0.6675, 0.6122], ["O", 0.1037, 0.6052, 0.9082], ["Mg", 0.1955, 0.3013, 0.8772], ["N", 0.2238, 0.01, 0.9059], ["O", 0.5186, 0.1893, 0.6649], ["Mg", 0.1711, 0.1627, 0.6206], ["Mg", 0.3184, 0.9082, 0.7146], ["O", 0.0085, 0.1117, 0.874], ["Mg", 0.9868, 0.839, 0.6281], ["Zn", 0.5926, 0.8154, 0.8814], ["O", 0.4042, 0.5661, 0.7153], ["N", 0.6923, 0.9789, 0.8583], ["O", 0.8391, 0.1669, 0.9208], ["Mg", 0.6621, 0.6608, 0.6309], ["N", 0.6635, 0.8386, 0.96], ["O", 0.3909, 0.7984, 0.8127], ["Zn", 0.0064, 0.045, 0.7874], ["Mg", 0.6934, 0.6621, 0.8387], ["Mg", 0.2456, 0.1252, 0.8215], ["N", 0.3166, 0.6619, 0.6144], ["O", 0.3763, 0.3387, 0.6889], ["O", 0.156, 0.839, 0.6126], ["O", 0.8716, 0.8235, 0.8266], ["Mg", 0.3221, 0.4947, 0.6265], ["Mg", 0.5145, 0.1474, 0.7446], ["Mg", 0.5664, 0.5029, 0.7919], ["Mg", 0.0196, 0.35, 0.6238], ["Zn", 0.0423, 0.9899, 0.6832], ["O", 0.8373, 0.152, 0.7478], ["Mg", 0.1307, 0.8639, 0.777], ["Mg", 0.7963, 0.6839, 0.8945], ["O", 0.2993, 0.3689, 0.9146], ["N", 0.3519, 0.1765, 0.6123], ["Mg", 0.4833, 0.4689, 0.8933], ["O", 0.4204, 0.4939, 0.7677], ["O", 0.3173, 0.6506, 0.9616], ["Zn", 0.7769, 0.8024, 0.7908], ["O", 0.3533, 0.1848, 0.9603], ["O", 0.8991, 0.3253, 0.8084], ["O", 0.3113, 0.9896, 0.7535], ["Mg", 0.0264, 0.5159, 0.7867], ["Mg", 0.6449, 0.9732, 0.7411], ["O", 0.6263, 0.6511, 0.8754], ["Mg", 0.8226, 0.0074, 0.6272], ["N", 0.0038, 0.9365, 0.7578], ["O", 0.0216, 0.0279, 0.9612], ["O", 0.6711, 0.3145, 0.9626], ["O", 0.5257, 0.0192, 0.7162], ["Mg", 0.1435, 0.6635, 0.6269], ["Zn", 0.0011, 0.446, 0.8789], ["O", 0.7855, 0.9825, 0.7998], ["Mg", 0.3961, 0.6375, 0.791], ["O", 0.6804, 0.4859, 0.8254], ["O", 0.2629, 0.7696, 0.8638], ["Mg", 0.3859, 0.3845, 0.7303], ["Mg", 0.6802, 0.6784, 0.9471], ["Mg", 0.1942, 0.0587, 0.738], ["O", 0.0163, 0.6059, 0.8225], ["Mg", 0.4855, 0.813, 0.9448], ["O", 0.1533, 0.7058, 0.7639], ["Mg", 0.0072, 0.6162, 0.7364], ["O", 0.8358, 0.154, 0.9692], ["O", 0.7047, 0.6486, 0.7633], ["Mg", 0.5104, 0.3308, 0.8395], ["Zn", 0.7265, 0.4969, 0.745], ["Zn", 0.0134, 0.7713, 0.835], ["O", 0.8473, 0.1806, 0.6106], ["O", 0.4993, 0.4958, 0.6136], ["O", 0.6865, 0.3455, 0.6116], ["Mg", 0.9034, 0.0183, 0.8367], ["O", 0.9812, 0.4787, 0.9619], ["Zn", 0.41, 0.7011, 0.6852], ["Mg", 0.3311, 0.4926, 0.946], ["Mg", 0.3438, 0.0008, 0.6212], ["N", 0.547, 0.7039, 0.662], ["N", 0.0905, 0.3855, 0.6622], ["O", 0.9994, 0.6258, 0.6581], ["Zn", 0.352, 0.1215, 0.8786], ["Mg", 0.3867, 0.8799, 0.7753], ["O", 0.6785, 0.8299, 0.6111], ["O", 0.4491, 0.7654, 0.7567], ["Zn", 0.7219, 0.3854, 0.8926], ["Mg", 0.2732, 0.6286, 0.8875], ["Mg", 0.1467, 0.6485, 0.9472], ["Mg", 0.9926, 0.8439, 0.9489], ["O", 0.9758, 0.7713, 0.875], ["Mg", 0.8435, 0.5115, 0.6295], ["O", 0.1601, 0.3322, 0.9621], ["Mg", 0.2531, 0.3293, 0.7836], ["O", 0.5048, 0.5067, 0.9618], ["O", 0.8669, 0.8454, 0.9192], ["Zn", 0.5257, 0.3517, 0.9457], ["O", 0.4492, 0.7172, 0.9084], ["O", 0.5592, 0.339, 0.7298], ["N", 0.8014, 0.3189, 0.8686], ["N", 0.4664, 0.1244, 0.845], ["O", 0.1677, 0.1288, 0.6582], ["O", 0.9909, 0.498, 0.609], ["N", 0.5115, 0.9862, 0.614], ["O", 0.205, 0.2372, 0.7462], ["Mg", 0.9955, 0.1319, 0.7378], ["Mg", 0.5481, 0.6721, 0.7429], ["Mg", 0.8392, 0.9995, 0.9445], ["Mg", 0.2655, 0.6174, 0.7342], ["O", 0.0647, 0.4859, 0.7226], ["Mg", 0.9793, 0.3064, 0.9487], ["O", 0.6802, 0.5052, 0.6625], ["Mg", 0.8743, 0.3302, 0.732], ["O", 0.3776, 0.3124, 0.8664], ["Mg", 0.9073, 0.2203, 0.6794], ["Mg", 0.8484, 0.1405, 0.8829], ["Mg", 0.6851, 0.1485, 0.9486], ["Mg", 0.2052, 0.6267, 0.8328], ["Mg", 0.0724, 0.3413, 0.8243], ["O", 0.4936, 0.9963, 0.9579], ["Zn", 0.7787, 0.1615, 0.787], ["Mg", 0.7256, 0.8661, 0.6822], ["O", 0.8339, 0.6632, 0.9639], ["Zn", 0.6636, 0.1637, 0.6206], ["N", 0.1592, 0.8269, 0.9588], ["Mg", 0.5218, 0.3326, 0.6302], ["N", 0.1, 0.1788, 0.814], ["O", 0.7786, 0.2849, 0.6957], ["N", 0.577, 0.0793, 0.7785], ["O", 0.748, 0.039, 0.6639], ["Mg", 0.5047, 0.8101, 0.6277], ["Mg", 0.3184, 0.0018, 0.9432], ["O", 0.4154, 0.2821, 0.8029], ["Mg", 0.1484, 0.7931, 0.8913], ["Zn", 0.5003, 0.5272, 0.6789], ["Mg", 0.6367, 0.3497, 0.6899], ["Mg", 0.1992, 0.1935, 0.9414], ["N", 0.6679, 0.4812, 0.916], ["O", 0.2666, 0.7248, 0.6994]]}, "definitions": "The barrier for holes is the channel's valence edge less the insulator's, and that for electrons is the insulator's conduction edge less the channel's. By our own rule, the glass's valence edge passes over one filled level for every 20 anions, which in oxides usually puts it 0.2 to 0.7 eV under the highest, and with nitrogen can put it further. Its conduction edge passes over up to as many empty levels that are spread over fewer than ten atoms.", "notes_on_the_results": {"known_limit": "Against 12 measured cases on GaN and SiC, ten of this method's conduction edges were within about 0.8 eV, as often high as low. MgO's was about 3 eV too low, and that of an oxide of Al and Ti 1.5 eV too high. So a change in the barrier for electrons between insulators was no better than predicting none. "}, "run_times": ["r²SCAN and HSE06 on the channel's crystal (4 atoms): 11 s on 16 vCPUs (Intel Xeon).", "melt, quench and vibrations of the glass with PET-MAD, 6 runs (143 atoms): 3,394 to 4,141 s each on 4 vCPUs (AMD EPYC).", "r²SCAN relaxation of the glass in the DFT code, 6 runs (143 atoms): 198 to 308 s each on 16 vCPUs (AMD EPYC, Intel Xeon).", "levels of the glass in the DFT code, once with HSE06 and twice with dielectric-dependent PBE0, 6 runs (143 atoms): 400 to 1,102 s each on 16 vCPUs (AMD EPYC, Intel Xeon).", "melt and quench of the insulator on the channel with PET-MAD, 10 runs (327 atoms): 713 to 2,535 s each on 16 vCPUs (AMD EPYC, Intel Xeon).", "r²SCAN relaxation of the stack in the DFT code, 10 runs (417 atoms): 331 to 1,284 s each on 16 vCPUs (AMD EPYC, Intel Xeon)."]}